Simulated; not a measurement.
{"formula": "La2SiO4Se", "space_group": "Pbcm", "property": "point defect", "of": {"defect": "O vacancy", "site": ["O", "8e", 0.2341, 0.5789, 0.0325]}, "method": {"name": "DD-RSH-CAM supercell at one k-point, with the atoms held where r²SCAN left them after a search in PBEsol, and corrected for its size", "program": "VASP 6.6.1, with our DFT code for the band gap and the permittivities, and pydefect 0.10.1 for the correction", "known_error": "Seven anion vacancies' levels were 0.2 eV from measured ones on average."}, "notes": ["Charges from +2 to −2 were calculated, in a supercell of 64 atoms whose images lie 9.7 Å apart. There, at one mean-value k-point, away from Γ, VASP relaxed eleven defect structures with PBEsol, and then, with r²SCAN, the best at each charge that the defect held. A relaxation stops, often at its first step in the second functional, once it is predicted to gain under 4 meV more in the first or 8 meV in the second, and that gain is counted. One that runs out of steps may have up to 50 meV left. The size correction (after Kumagai and Oba) uses a static permittivity of 16 to 32 by axis. Of two sites it is on the one that is lowest at a charge of +2, by 0.11 eV in PBEsol. Its other charges were started only there, and on another site its levels may differ.", "Only the nearest neighbours are listed, so longer bonds may be left out.", "In our tests on nine oxides of Zn, Cd or main-group metals, DD-RSH-CAM's gap was always wider than the measured one, by 0.7 eV on average. So this gap may be too wide, and levels may lie nearer one edge or both than is given.", "The remaining notes are on the crystal's structure and ground state.", "The gap in r²SCAN is typically 20 to 30% too narrow, by our tests."], "caution": "Some of these results are doubtful; see the notes after them.", "values": {"host_band_gap_eV": 4.41, "stable_charges": [2, 0, -2], "further_charges_may_be_stable": true, "transition_levels": [{"charges": "+2/0", "above_valence_band_eV": 1.38, "below_conduction_band_eV": 3.03}, {"charges": "0/-2", "above_valence_band_eV": 3.82, "below_conduction_band_eV": 0.59}]}, "structure": {"cell": {"a": 6.303, "b": 7.346, "c": 11.221}, "sites": [["La", "4c", 0.1067, 0.25, 0], ["La", "4d", 0.3754, 0.5381, 0.25], ["Si", "4c", 0.6114, 0.25, 0], ["O", "8e", 0.2341, 0.5789, 0.0325], ["O", "8e", 0.4529, 0.2313, 0.6154], ["Se", "4d", 0.0803, 0.8989, 0.25]], "relaxed_in": "r²SCAN", "starting_structure": "a calculated one from the Materials Project"}, "ground_state": {"method": "r²SCAN", "program": "our DFT code", "energy_above_hull_meV_per_atom": 0, "magnetic_order": "none"}, "notes_on_the_results": {"notes": ["VASP then ran DD-RSH-CAM on five of the defect's structures and on the perfect cell, with the atoms held. Those are the states that were stable in r²SCAN or might become so, and the hybrid hasn't tested any other charge. The valence-band top is the perfect cell's highest level, moved by r²SCAN's step from its k-point to the true top, and the gap of 4.4 eV is DD-RSH-CAM's by our DFT code. DD-RSH-CAM's share of exact exchange falls from 100% at short range to 21% at long range, which is the inverse of the crystal's electronic permittivity, and is half way between at 0.4 Å.", "As the Fermi level rises through the gap, the defect's charge goes from +2 to 0, then −2. (+2/0) lies 1.38 eV above the valence-band top and 3.03 eV below the conduction-band bottom. It takes more than one electron at once (negative U), and there the charge +1 lies 0.38 eV higher. (0/−2) lies 3.82 eV above the valence-band top and 0.59 eV below the conduction-band bottom. It takes more than one electron at once, but there the charge −1 lies 0.06 eV higher, so near that a negative U isn't shown.", "Counting from the valence-band top, the study from r²SCAN's energies, in HSE06's gap of 3.8 eV, has (+2/0) at 0.82 eV; (0/−1) at 3.12 eV; (−1/−2) at 3.25 eV. That puts (+2/0) 2.93 eV, (0/−1) 0.64 eV and (−1/−2) 0.50 eV below HSE06's conduction-band bottom.", "At a charge of +2, one Se atom nearby moves 1.5 Å towards the site, and then has 1 Si at 2.31 Å and 3 La at 3.00 to 3.20 Å. At a charge of 0, its nearest Si (at first 1.63 Å away) moves about 0.15 Å inwards. At a charge of −2, its nearest Si (at first 1.63 Å away) moves about 0.25 Å inwards.", "Much of the conduction-band bottom lies on La, whose 4f levels r²SCAN misplaces, so the defect's levels are less sure than usual."]}, "run_times": {"this_property": ["Our DFT code, r²SCAN DFPT permittivity and Born charges with their ground state (32 atoms, 36 k-points, further k-points of its own for the field's response): 73 s on 16 vCPUs (AMD EPYC).", "Our DFT code, RPA@r²SCAN dielectric matrix at one q-point with its ground state (32 atoms, 2 k-points, 2,167 empty bands, 100 eV screening cutoff): 3.6 min on 16 vCPUs (Intel Xeon).", "Our DFT code, DD-RSH-CAM single point (32 atoms, 16 k-points): 5.7 min on 16 vCPUs (Intel Xeon).", "Our DFT code, r²SCAN single point (32 atoms, 16 k-points): 63 s on 4 vCPUs (AMD EPYC 7R43).", "Our DFT code, HSE06 single point (32 atoms, 16 k-points): 3.7 min on 16 vCPUs (Intel Xeon).", "Our DFT code, r²SCAN single point with band energies (32 atoms, 54 k-points, bands at 4 k-points): 17 s on 16 vCPUs (Intel Xeon).", "Our DFT code, r²SCAN DFPT Γ-point phonons, permittivity and Born charges with their ground state (32 atoms, 36 k-points, further k-points of its own for the field's response): 3.6 min on 16 vCPUs (AMD EPYC).", "pydefect, finite-size charge corrections, 17 runs: 2 to 5 s each on 4 vCPUs, summing to 48 s.", "Its runs, timed or not, include those on the perfect crystal, and the semilocal search for the defect's structures."]}}